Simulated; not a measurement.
{"formula": "Ba2In3Ge", "space_group": "Cm", "property": "optical response and colour of a metal", "method": {"name": "r²SCAN", "program": "dft", "known_error": "In our tests on 21 metals, its reflectance near 633 nm missed the measured one by 4 percentage points in the median, but by 19 to 28 in copper, TiN and AuAl₂, and in an earlier test by 38 in VN."}, "notes": ["The spectrum is that of independent particles, without local fields or spin–orbit coupling. The free electrons' damping isn't calculated, but taken as 0.1 eV. The transitions between bands are smeared by 0.1 eV, and their lifetimes, which would smooth peaks and dips, are left out.", "A reflectance is a flat surface's at normal incidence, and the colour is that of its mirror reflection in daylight. They and ε are means over polarisations. The film is free-standing and has that mean ε, and the sunlight is AM1.5G. The sphere is far smaller than the wavelength, and a value for a range is a mean over photon energy.", "The lowest plasmon is taken as the first energy at which ε₁ rises through zero with an ε₂ under 2, or under 5 if that zero is sharp. The strongest peak of energy loss can lie far higher. Over 8 eV ε₁ often grazes zero, so the plasmon can be many eV wide, and another zero could have counted. Its energy hasn't been tested against measurement."], "values": {"unscreened_plasma_energy_of_free_electrons_eV": 2.52, "least_unscreened_plasma_energy_over_polarisations_eV": 1.85, "polarisation_of_plasmon_and_onset": "in the direction in which the crystal conducts best", "lowest_plasmon_eV": 10.34, "interband_onset_eV": null, "reflectance_percent": {"450 nm": 54, "550 nm": 51, "633 nm": 50, "650 nm": 50}, "permittivity_at_633_nm": {"ε1": 6.4, "ε2": 20}, "interband_ε2": {"0.5 eV": 25, "0.75 eV": 24, "1 eV": 20, "1.25 eV": 21, "1.5 eV": 19, "2 eV": 20, "3 eV": 17, "5 eV": 4.6}, "colour_CIELAB": {"L*": 77, "a*": 0, "b*": -3, "C*": 3}, "sunlight_absorbed_by_an_opaque_piece_percent": 49, "daylight_through_a_10_nm_film_percent": 22, "width_of_hyperbolic_range_eV": 0.0, "absorption_of_a_small_sphere_in_water_um2_per_um3": {"400 to 700 nm": 12, "700 to 1350 nm": 5.0}, "mean_interband_ε2_from_800_to_2500_nm": 22}, "structure": {"cell": {"a": 12.062, "b": 4.792, "c": 8.189, "beta": 126.57}, "sites": [["Ba", "2a", 0, 0, 0], ["Ba", "2a", 0.1124, 0, 0.6491], ["In", "2a", 0.4011, 0, 0.2454], ["In", "2a", 0.3687, 0, 0.5768], ["In", "2a", 0.7053, 0, 0.3881], ["Ge", "2a", 0.7417, 0, 0.0696]], "relaxed_in": "r²SCAN", "starting_structure": "a calculated one from the Alexandria database"}, "ground_state": {"method": "r²SCAN", "program": "dft", "energy_above_hull_meV_per_atom": 70, "magnetic_order": "none"}, "notes_on_the_results": {"notes": ["The free electrons' plasma energy is 2.52 eV (3.1 along b, 2.4 at 49° from a and 1.9 at 13° from c). The plasmon is given for light polarised in the direction in which the crystal conducts best. That polarisation's ε₁ first rises through zero at 0.72 eV, but with an ε₂ of 24 that is too damped to count as a plasmon. The lowest zero that is sharp, or has little loss, is the plasmon at 10.34 eV.", "For light polarised in the direction in which the crystal conducts best, the ε₂ of the transitions between bands is already over 1 at 0.3 eV, the lowest energy that is looked at, so no onset is given. A clear window, in which it stays under 1 just above the plasmon, is looked for only where the plasmon lies under 5 eV.", "At 633 nm, depending on the polarisation, the reflectance runs from 47 to 54%, a contrast of 7 points.", "The absorption of a small sphere of it in water has no strong, clear peak between 0.5 and 5 eV, but rises to 117 μm² per μm³ by 5 eV. The sphere's plasmon needs ε₁ near −3.5 and a small ε₂.", "From 2.40 eV to 2.87 eV, ε₁ is negative for one polarisation and positive for another, and that is the widest of several such stretches. But to count as hyperbolic it has to be larger in size than ε₂ in both, and no such range is 0.05 eV wide. Within that stretch it comes nearest at 2.63 eV, where ε is −3.7 + 20i at 10° from a and 3.5 + 19i at 26° from c."]}, "run_times": {"this_property": ["r²SCAN single point with independent-particle optics (6 atoms, 360 k-points, 99 bands, k·p interpolation between the k-points): 88 s on 4 vCPUs (AMD EPYC)."]}}